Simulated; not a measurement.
{"fragment": "Al(CH3)ClI", "formula": "AlCH3ClI", "face": "D0₂₃-ZrAl₃(110)", "about": "Part of a network of reactions for the thermal atomic layer deposition of ZrAl3 on itself. The slab was cut from the crystal at rev-vdW-DF2's lattice (a = 4.007, c = 17.296 Å), and is 8.6 Å thick, with its lowest 57% of atoms held and Al outermost. In rev-vdW-DF2 it had the lowest surface energy of 26 endings of 5 low-index faces that aren't polar, each in its smallest cell, at chemical potentials midway between those of the film's equilibria with its two neighbouring solids. In rev-vdW-DF2's tests of this slab with Cl, CO and an adatom, a finer k-mesh than the energies' moved an energy of adsorption by up to 0.03 eV (1.9%), a wider cell (where the site was the same) by 0.01 eV (0.7%), and more held layers by 0.05 eV (3.6%), where the percentages are of those energies' mean size. The film is taken to be this form of the crystal, though it may grow in another, or be amorphous.", "method": "Plane-wave PAW DFT. rev-vdW-DF2 made the structures and vibrations, from starts that learned potentials proposed, and r²SCAN+rVV10, optB88-vdW and RPBE are single points on those structures. optB88-vdW is close kin to rev-vdW-DF2, so their agreement shows little, and RPBE has no dispersion, so it binds large fragments too weakly. A star marks what is adsorbed. Each fragment is alone in its cell on a clean face, where a film that grows is crowded and rough. Energies are electronic, with no zero-point energy unless they say so. The slab is Al66Zr18, with its lowest 48 atoms held, in a cell of 1.47 nm² by 25 Å, with a dipole correction. Its k-mesh is 2×2 shifted for structures and 3×3 shifted for energies, which are extrapolated from a Gaussian smearing of 0.2 eV. Each energy had a search for lower electronic states. rev-vdW-DF2's also tested for a magnet, and the other methods have spin only where it found one. Free molecules and solids were relaxed in rev-vdW-DF2 too, in cells and meshes of their own, and each method has one cutoff for them and the slab. Atoms count as bonded within 1.22 times the sum of their covalent radii plus 0.1 Å, and hollows of different stacking aren't told apart. Wavenumbers are with the slab held still, so by the reduced mass the stretch of a bond to one of its atoms is too low, by up to about half where that atom is much the lighter.", "search": "The learned potential PET-MAD relaxed 112 starts, which were made by docking it at random sites. It then tried 64 changes to the lowest. Another learned potential relaxed 144 more starts. DFT relaxed 5 of the proposed structures.", "known_errors": ["Against 9 binding energies of H, O and small molecules on Ru, Rh and Ir, derived from measurements, the mean absolute error was 0.33 eV (29% of the mean size) in rev-vdW-DF2, 0.49 (43%) in r²SCAN+rVV10, 0.33 (29%) in optB88-vdW and 0.29 (25%) in RPBE. In rev-vdW-DF2, all of them were too strong. RPBE's error is mostly that of NH₃ and two alkanes, which it binds too weakly or not at all. In rev-vdW-DF2, 7 differences between them of over 0.2 eV (0.61 on average) were 25% off, and 100% had the right sign. So rev-vdW-DF2 missed our pass mark (0.2 eV and 25%, with differences under 50% off and 85% right in sign). Trends between faces are barely tested. No measured case had a halogen, a precursor or a large ligand, or was on Mo or a compound.", "In all 26 whole reactions that were checked against tabulated enthalpies (of metal halides, carbonyls and RuO₄), all four methods put the way from the gaseous precursor to the film too far uphill, by a mean 1.6 to 1.9 eV a molecule (47% to 57% of the mean size). Their spread doesn't show this error, and how it's shared among the steps is unknown.", "A random 75 early fragments were searched again, about three times as hard and from another seed. In rev-vdW-DF2 that found a state over 0.1 eV lower (3% of a mean formation energy) in 6 of them, by at most 0.8 eV. The larger ones among them had had about 50 to 65 starts on PET-MAD, where later ones have 112."], "first_starts_that_became_something_else_on_PET-MAD": {"Al(CH3)Cl* + I*": 25, "Al(CH3)I* + Cl*": 1, "AlClI* + CH3*": 1, "Al(CH3)* + Cl* + I*": 1, "others": 1}, "adsorption_energy_eV": {"reaction": "Al(CH3)ClI(g) → Al(CH3)ClI*", "rev-vdW-DF2": -2.02, "r²SCAN+rVV10": -2.11, "optB88-vdW": -2.0, "RPBE": -1.13, "range": "0.98 eV, 54% of their mean size (0.11 eV without RPBE)", "signs": "agree"}, "formation_energy_eV": {"reaction": "Al(solid) + CH4(g) + HCl(g) + HI(g) → Al(CH3)ClI* + 1.5 H2(g)", "rev-vdW-DF2": -3.42, "r²SCAN+rVV10": -3.54, "optB88-vdW": -3.64, "RPBE": -2.45, "range": "1.19 eV, 36% of their mean size (0.22 eV without RPBE)", "signs": "agree"}, "desorption": {"about": "Whole, by detailed balance with an ideal gas, assuming that every collision sticks with no barrier, on 15 sites a nm². It may react sooner. The adsorbate's atoms vibrate harmonically on a rigid slab, with imaginary modes and those under 50 cm⁻¹ raised to that, which understates the entropy of what is loosely bound.", "°C": [200, 300, 400], "rev-vdW-DF2_zero_point_change_on_adsorbing_eV": -0.0, "free_energy_of_adsorption_at_10_Pa_eV": {"rev-vdW-DF2": [-0.66, -0.39, -0.12], "r²SCAN+rVV10": [-0.76, -0.49, -0.22], "optB88-vdW": [-0.64, -0.37, -0.1], "RPBE": [0.23, 0.5, 0.77]}, "log10_rate_constant_per_s": {"rev-vdW-DF2": [-3.3, 0.3, 2.8], "r²SCAN+rVV10": [-4.3, -0.6, 2.0], "optB88-vdW": [-3.1, 0.5, 2.9], "RPBE": [6.2, 8.1, 9.4], "range": [10.5, 8.7, 7.4], "range_without_RPBE": [1.2, 1.1, 0.9]}}, "in_rev-vdW-DF2": {"bonded": "Al to 4 Al and 1 Zr; Cl to 1 Al; I to 1 Al", "bonds_to_the_slab_Å": {"Al1–Zr(s)": [2.92], "Al1–Al(s)": [2.96, 3.03, 3.11, 3.14], "Cl6–Al(s)": [2.33], "I7–Al(s)": [2.74]}, "own_bonds_Å": {"Al1–C2": 1.98, "C2–H3": 1.1, "C2–H4": 1.1, "C2–H5": 1.1, "Al1–Cl6": 2.44, "Al1–I7": 2.82}, "bader_charge_e": -1.04, "bader_charges_e": {"Al1": 1.28, "C2": -0.7, "H3": -0.01, "H4": -0.01, "H5": 0.01, "Cl6": -0.88, "I7": -0.73}, "work_function_eV": {"clean": 4.21, "with_it": 4.53}, "d_band_centre_of_the_bonded_atoms_when_clean_eV": 1.24, "largest_move_of_a_slab_atom_Å": 0.14, "wavenumbers_cm-1": "18 38 52 82 93 98 126 142 161 177 214 265 596 637 649 1169 1385 1387 2918 2989 3008", "poses_and_their_eV_above_it_on_the_structures_mesh": [["Al to 4 Al and 1 Zr; Cl to 1 Al; I to 1 Al", 0.0], ["Al to 4 Al and 1 Zr; Cl to 1 Al; I to 1 Al", 0.15], ["Al to 3 Al and 1 Zr; Cl to 1 Al; I to 1 Al", 0.19], ["Al to 3 Al and 1 Zr; Cl to 1 Al; I to 1 Al", 0.2]], "structure_Å": "Al1 0.00 0.00 1.47; C2 -1.01 -1.02 2.83; H3 -0.85 -2.11 2.73; H4 -2.09 -0.83 2.75; H5 -0.68 -0.72 3.84; Cl6 2.26 -0.18 2.38; I7 -0.43 2.56 2.57; Zr(s) 0.10 -0.03 -1.45; Al(s) 2.57 -0.50 0.10; Al(s) 0.61 -2.54 -0.06; Al(s) -2.52 0.51 -0.34; Al(s) -0.48 2.60 -0.17"}, "doubts": ["Some of these results are doubtful; see the notes after them."], "notes_on_the_results": {"doubts": ["In DFT 1 of its 5 starts didn't stay whole, and the lowest of those became Al(CH3)Cl* + I*, so this minimum may be a high and short-lived one, whose energy is no guide to how strongly the face binds it."]}, "run_times": ["a search for a fragment's poses with the learned potential PET-MAD (91 atoms): 874 s on 16 vCPUs (Intel Xeon).", "relaxations with a learned potential, and not DFT (91 atoms): 8 s on one shared H100.", "rev-vdW-DF2 relaxation of a slab, 6 runs (84 to 91 atoms): 34 to 429 s each on 16 vCPUs (AMD EPYC, Intel Xeon).", "rev-vdW-DF2 single point on a slab, with a search for lower electronic states, 3 runs (84 to 91 atoms): 63 to 272 s each on 16 vCPUs (AMD EPYC, Intel Xeon).", "r²SCAN+rVV10 single point on a slab, with a search for lower electronic states, 2 runs (84 to 91 atoms): 99 to 111 s each on 16 vCPUs (AMD EPYC).", "optB88-vdW single point on a slab, with a search for lower electronic states, 2 runs (84 to 91 atoms): 49 to 56 s each on 16 vCPUs (AMD EPYC).", "RPBE single point on a slab, with a search for lower electronic states, 2 runs (84 to 91 atoms): 31 to 175 s each on 16 vCPUs (AMD EPYC, Intel Xeon).", "rev-vdW-DF2 force constants of an adsorbate by finite differences in the DFT code, 2 runs (91 atoms): 283 to 465 s each on 16 vCPUs (AMD EPYC, Intel Xeon)."]}